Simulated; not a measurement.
{"formula": "In2S3", "space_group": "Cc", "property": "infrared spectrum", "method": {"name": "r²SCAN+rVV10, from the harmonic vibrations at Γ and the Born charges, with the response to a field in r²SCAN", "program": "dft", "known_error": "In our tests of r²SCAN on 200 measured infrared and Raman lines of 41 crystals, half of the frequencies were within 1.6% and nine in ten within 7%, soft ones worst, but no intensity was compared with a measurement."}, "notes": ["By symmetry, the optical modes are 13A′ + 14A″, seen in both Raman and infrared spectra.", "Only a few kinds of bond are examined in naming a mode's motion, so it may also stretch others.", "The lines are at their harmonic, transverse frequencies. Stability away from Γ wasn't calculated. Intensities are areas, averaged over directions and for a mole of the formula as it's written. A relative one has the largest as 100. Brackets give the direction of the field that is absorbed. Only the main shares of the kinetic energy are given.", "The remaining notes are on the crystal's structure and ground state.", "The gap in r²SCAN+rVV10 is typically 20 to 30% too narrow, by our tests."], "caution": "Some of these results are doubtful; see the notes after them.", "structure": {"cell": {"a": 6.851, "b": 11.776, "c": 6.816, "beta": 109.52}, "sites": [["In", "4a", 0, 0.083, 0], ["In", "4a", 0.0281, 0.2594, 0.5038], ["S", "4a", 0.1298, 0.4236, 0.354], ["S", "4a", 0.1426, 0.2602, 0.8926], ["S", "4a", 0.167, 0.0824, 0.3885]], "relaxed_in": "r²SCAN+rVV10", "starting_structure": "a calculated one from the Alexandria database"}, "values": {"infrared_active_lines": 27, "strongest_line_cm-1": 271, "its_intensity_km_per_mol": 360, "total_intensity_km_per_mol": 1505, "highest_polar_longitudinal_frequency_cm-1": 376, "lines": [{"frequency_cm-1": 42, "symmetry": "A″ (∥ b)", "relative_intensity": 0, "raman_active": true, "kinetic_energy": "In 78%, S 22%"}, {"frequency_cm-1": 53, "symmetry": "A′ (⊥ b)", "relative_intensity": 0, "raman_active": true, "kinetic_energy": "In 72%, S 28%"}, {"frequency_cm-1": 72, "symmetry": "A′ (⊥ b)", "relative_intensity": 2, "raman_active": true, "kinetic_energy": "In 82%, S 18%"}, {"frequency_cm-1": 75, "symmetry": "A″ (∥ b)", "relative_intensity": 2, "raman_active": true, "kinetic_energy": "S 59%, In 41%"}, {"frequency_cm-1": 83, "symmetry": "A′ (⊥ b)", "relative_intensity": 14, "raman_active": true, "kinetic_energy": "S 70%, In 30%"}, {"frequency_cm-1": 84, "symmetry": "A″ (∥ b)", "relative_intensity": 0, "raman_active": true, "kinetic_energy": "In 79%, S 21%"}, {"frequency_cm-1": 97, "symmetry": "A′ (⊥ b)", "relative_intensity": 6, "raman_active": true, "kinetic_energy": "In 72%, S 28%"}, {"frequency_cm-1": 105, "symmetry": "A″ (∥ b)", "relative_intensity": 4, "raman_active": true, "kinetic_energy": "In 62%, S 38%"}, {"frequency_cm-1": 109, "symmetry": "A″ (∥ b)", "relative_intensity": 4, "raman_active": true, "kinetic_energy": "In 72%, S 28%"}, {"frequency_cm-1": 111, "symmetry": "A′ (⊥ b)", "relative_intensity": 0, "raman_active": true, "kinetic_energy": "In 74%, S 26%"}, {"frequency_cm-1": 130, "symmetry": "A″ (∥ b)", "relative_intensity": 0, "raman_active": true, "kinetic_energy": "In 61%, S 39%"}, {"frequency_cm-1": 214, "symmetry": "A′ (⊥ b)", "relative_intensity": 3, "raman_active": true, "kinetic_energy": "S 90%"}, {"frequency_cm-1": 231, "symmetry": "A″ (∥ b)", "relative_intensity": 17, "raman_active": true, "kinetic_energy": "S 66%, In 34%"}, {"frequency_cm-1": 239, "symmetry": "A″ (∥ b)", "relative_intensity": 0, "raman_active": true, "kinetic_energy": "S 72%, In 28%"}, {"frequency_cm-1": 247, "symmetry": "A′ (⊥ b)", "relative_intensity": 29, "raman_active": true, "kinetic_energy": "S 69%, In 31%"}, {"frequency_cm-1": 271, "symmetry": "A′ (⊥ b)", "relative_intensity": 100, "raman_active": true, "kinetic_energy": "S 83%, In 17%", "motion": "stretches In–S"}, {"frequency_cm-1": 282, "symmetry": "A′ (⊥ b)", "relative_intensity": 60, "raman_active": true, "kinetic_energy": "S 84%, In 16%", "motion": "stretches In–S"}, {"frequency_cm-1": 286, "symmetry": "A″ (∥ b)", "relative_intensity": 87, "raman_active": true, "kinetic_energy": "S 82%, In 18%", "motion": "stretches In–S"}, {"frequency_cm-1": 300, "symmetry": "A′ (⊥ b)", "relative_intensity": 5, "raman_active": true, "kinetic_energy": "S 85%", "motion": "stretches In–S"}, {"frequency_cm-1": 300, "symmetry": "A″ (∥ b)", "relative_intensity": 5, "raman_active": true, "kinetic_energy": "S 86%", "motion": "stretches In–S"}, {"frequency_cm-1": 307, "symmetry": "A″ (∥ b)", "relative_intensity": 3, "raman_active": true, "kinetic_energy": "S 92%", "motion": "stretches In–S"}, {"frequency_cm-1": 307, "symmetry": "A′ (⊥ b)", "relative_intensity": 25, "raman_active": true, "kinetic_energy": "S 92%", "motion": "stretches In–S"}, {"frequency_cm-1": 315, "symmetry": "A″ (∥ b)", "relative_intensity": 0, "raman_active": true, "kinetic_energy": "S 97%", "motion": "stretches In–S"}, {"frequency_cm-1": 335, "symmetry": "A′ (⊥ b)", "relative_intensity": 6, "raman_active": true, "kinetic_energy": "S 78%, In 22%", "motion": "stretches In–S"}, {"frequency_cm-1": 339, "symmetry": "A″ (∥ b)", "relative_intensity": 0, "raman_active": true, "kinetic_energy": "S 80%, In 20%", "motion": "stretches In–S"}, {"frequency_cm-1": 354, "symmetry": "A″ (∥ b)", "relative_intensity": 11, "raman_active": true, "kinetic_energy": "S 87%", "motion": "stretches In–S"}, {"frequency_cm-1": 355, "symmetry": "A′ (⊥ b)", "relative_intensity": 34, "raman_active": true, "kinetic_energy": "S 88%", "motion": "stretches In–S"}]}, "ground_state": {"method": "r²SCAN+rVV10", "program": "dft", "energy_above_hull_meV_per_atom": 67, "magnetic_order": "none"}, "notes_on_the_results": {"notes": ["The second strongest line, at 286 cm⁻¹, is 87% as strong as the strongest, so a small error could make them change places.", "The Born charges, as means over directions and each element's atoms, are 2.81 for In and −1.88 for S. A line's dipole needn't follow from the mean Born charges, since their principal values run from −2.58 to −0.95 for S.", "The remaining notes are on the crystal's structure and ground state.", "The crystal lies 67 meV per atom above another structure of this formula, a measured one (COD 4000813) in space group I4_1/amd."]}, "run_times": {"this_property": ["r²SCAN+rVV10 finite-difference Γ-point phonons with their ground state (10 atoms, 63 k-points): 99 s on 16 vCPUs (Intel Xeon).", "r²SCAN DFPT permittivity and Born charges with their ground state (10 atoms, 63 k-points, further k-points of its own for the field's response): 33 s on 16 vCPUs (AMD EPYC).", "Together these used 35 vCPU-minutes."]}}